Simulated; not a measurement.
{"formula": "Si2ON2", "space_group": "Cmc2_1", "property": "point defect", "of": {"defect": "interstitial Au"}, "method": {"name": "HSE06 supercell at one k-point, with the atoms relaxed from where r²SCAN left them after a search in PBEsol, and corrected for its size, with r²SCAN's changes of energy in a larger supercell of 160 atoms", "program": "VASP 6.6.1, with our DFT code for the band gap and the permittivities, and pydefect 0.10.1 for the correction", "known_error": "Twelve levels of V to Ni in five semiconductors, none an oxide or halide, lay 0.2 eV too near the valence band on average and up to 0.75; those tests had no larger supercell, no relaxation in the hybrid and no 4d or 5d guest. This method failed a later check on impurities of many sorts, though it would have passed without the cases in Ge. It missed 11 of 52 measured levels, and we allowed at most a fifth. With each missed one put at a band edge, it was off by 17% of the gap on average, and a guess of mid-gap by 24%. That leaves out 54 more, which it hadn't settled or hadn't been run for. Of the 33 in hosts other than Ge it missed 2, and was off by 9%, against that guess's 24%."}, "notes": ["Charges from +3 to −3 were calculated, in a supercell of 80 atoms whose images lie 10.5 Å apart. There, at one mean-value k-point, away from Γ, VASP relaxed 34 defect structures with PBEsol, and then, with r²SCAN, the best at each charge that the defect held. A relaxation stops, often at its first step in the second functional, once it is predicted to gain under 4 meV more in the first or 8 meV in the second, and that gain is counted. One that runs out of steps may have up to 50 meV left. The size correction (after Kumagai and Oba) uses a static permittivity of 5.3 to 6.4 by axis.", "The study in r²SCAN has these doubts. A charge more negative than −1 would be unusual for this defect, and isn't counted. Its last electrons may be trapped on the host's atoms beside it. Whether a charge more negative than −1 is stable isn't known, since that turns on an energy that this method can't give. The hybrid started only from its structures, so a level beside a charge of −3 isn't settled here either.", "Each charge's spin was chosen at a k-point that splits degenerate levels, and in PBEsol unless another came close there, so a higher one may be the true one. Only its likeliest places were calculated, so a lower one may have been missed. Only the nearest neighbours are listed, so longer bonds may be left out.", "Spin–orbit coupling is left out, though it is strong in the 5d shell of Au, so any level or spin that involves that shell is less sure.", "The remaining notes are on the crystal's structure and ground state.", "The gap in r²SCAN is typically 20 to 30% too narrow, by our tests."], "caution": "Some of these results are doubtful; see the notes after them.", "structure": {"cell": {"a": 8.885, "b": 5.501, "c": 4.856}, "sites": [["Si", "8b", 0.1768, 0.1506, 0], ["O", "4a", 0, 0.2108, 0.0513], ["N", "8b", 0.2183, 0.1241, 0.6552]], "relaxed_in": "r²SCAN", "starting_structure": "a measured one from the Crystallography Open Database"}, "values": {"host_band_gap_eV": 6.59, "stable_charges": [1, 0, -1], "further_charges_may_be_stable": true, "transition_levels": [{"charges": "+1/0", "above_valence_band_eV": 3.68, "below_conduction_band_eV": 2.9}, {"charges": "0/-1", "above_valence_band_eV": 4.07, "below_conduction_band_eV": 2.51}], "capture_of_a_carrier": {"charge_before": 0, "captures": "hole", "zero_phonon_line_eV": 3.68, "relaxation_energy_eV": 1.11, "mean_phonon_energy_meV": 68, "huang_rhys_factor": 16.4, "classical_barrier_to_nonradiative_capture_eV": 1.49, "emission_peak_if_radiative_eV": 2.57, "emission_width_at_300_K_eV": 0.69}}, "ground_state": {"method": "r²SCAN", "program": "our DFT code", "energy_above_hull_meV_per_atom": 0, "magnetic_order": "none"}, "notes_on_the_results": {"notes": ["VASP then relaxed the perfect cell and seven of the defect's structures in HSE06, on the same lattice. The perfect cell's atoms moved by up to 0.03 Å, which gained 0.02 eV, and the defect's structures were given the same moves beforehand. The valence-band top is the perfect cell's highest level, moved by r²SCAN's step from its k-point to the true top. The gap of 6.59 eV is HSE06's by our DFT code on r²SCAN's structure, less the 0.02 eV by which relaxing narrowed it at the cell's k-point.", "With r²SCAN, VASP also relaxed the states that are stable or nearly so in a larger supercell, of 160 atoms whose images lie 13.2 Å apart, and corrected them likewise. That changed their energies by −0.05 eV at +2, −0.02 eV at +1, −0.01 eV at 0, +0.04 eV at −1, +0.10 eV at −2 and +0.03 eV at −3. HSE06 wasn't run in that cell, and its energies at those charges are given the same changes.", "As the Fermi level rises through the gap, the defect's charge seems to go from +1 to 0, then −1, then −3. (+1/0) lies 3.68 eV above the valence-band top and 2.90 eV below the conduction-band bottom. (0/−1) lies 4.07 eV above the valence-band top and 2.51 eV below the conduction-band bottom. (−1/−3) isn't settled, and came out 6.30 eV above the valence-band top and 0.29 eV below the conduction-band bottom. It takes more than one electron at once (negative U), and there the charge −2 lies 0.15 eV higher.", "Counting from the valence-band top, the study from r²SCAN's energies, in HSE06's gap of 6.61 eV on r²SCAN's structure, has (+2/+1) at 0.07 eV; (+1/0) at 3.58 eV; (0/−1) at 3.98 eV; (−1/−3) at 6.30 eV. Not all of that study's levels are settled.", "At a charge of +1, it has 3 O at 2.33 to 2.79 Å and 2 N at 2.40 Å. At a charge of 0, with one unpaired electron and 59% of the atoms' spin on one Au, it has 3 O at 2.55 to 2.96 Å, 6 N at 2.64 to 3.00 Å and 4 Si at 2.86 to 3.07 Å. At a charge of −1, it has 2 O at 2.42 to 2.71 Å, 2 Si at 2.43 Å and 4 N at 2.73 to 2.87 Å, and one O atom has moved 0.8 Å away from it. At a charge of −3, it has 6 Si at 2.62 to 3.02 Å, 2 O at 2.70 to 2.98 Å and 6 N at 2.84 to 3.12 Å, and 2 O atoms have moved 0.9 to 1.1 Å away from it.", "The defect's own relaxation in HSE06 gained 0.11 eV at +3, 0.02 eV at +2, 0.01 eV at +1, 0.01 eV at 0, 0.01 eV at −1, 0.02 eV at −2 and 0.04 eV at −3.", "At a charge of 0 the defect can capture a hole from the valence-band top, which frees 3.68 eV. The atoms then move, by 3.3 amu^½ Å in mass-weighted distance, and give 1.11 eV to phonons, so the emission peaks at 2.57 eV. Of that relaxation, 0.30 eV is the correction for the cell's size, mostly for the ions' polarisation beyond it. The motion and its forces are only those within the cell. By the forces that set off that motion, the phonons' mean energy is 68 meV, and so the Huang–Rhys factor is 16. That makes the band 0.65 eV wide at half its height in the cold, and 0.69 eV at 300 K. The two states' parabolas cross 1.5 eV up, which is the classical barrier to capture without light. Any error in HSE06's gap passes into these energies. Stiff modes rule the phonons' mean energy, so the Huang–Rhys factor is a lower bound. This isn't the light of a transition within Au's own d or f shells, which wasn't calculated. In our one test, HSE06 put the emission of C in GaN 0.6 eV too low.", "Where Au has a partly filled d or f shell, its levels are less sure, since its starting structures and spins come from semilocal functionals, and a hybrid too can misplace such a shell. That near the conduction-band bottom, and at so high a charge, (−1/−3) may not lie in the gap at all, given the error of the correction for the cell's size.", "HSE06 often makes so wide a gap too narrow, by a few tenths of an eV or, in the widest, by over 2 eV, so levels may lie further from one edge or both than is given, and one just inside the true gap may be missed.", "The functionals r²SCAN, HSE06 and DD-RSH-CAM agree that this defect can turn positive (a donor level) or negative (an acceptor level), but not on its charges: in r²SCAN and DD-RSH-CAM it is stable at a charge of +2, +1, 0 and −1; in HSE06 at +1, 0 and −1. A level counts here however deep it is, and needn't dope the crystal. Further charges may be stable in each. Of the levels that can be compared, (0/−1) differs most: r²SCAN, HSE06 and DD-RSH-CAM put it 60%, 62% and 68% of the way up their gaps, and differ by 8% of the gap. These results aren't independent: each hybrid starts from r²SCAN's structures and spins and tries no other charge, and r²SCAN takes HSE06's band edges."]}, "run_times": {"this_property": ["Our DFT code, r²SCAN single point (10 atoms, 72 k-points): 4 s on 4 vCPUs (AMD EPYC).", "Our DFT code, HSE06 single point with band energies (10 atoms, 60 k-points, bands at 2 k-points): 28 s on 16 vCPUs (AMD EPYC).", "Our DFT code, r²SCAN single point with band energies (10 atoms, 180 k-points, bands at 4 k-points): 5 s on 4 vCPUs (AMD EPYC).", "Our DFT code, r²SCAN DFPT Γ-point phonons, permittivity and Born charges with their ground state (10 atoms, 72 k-points, further k-points of its own for the field's response): 14 s on 16 vCPUs (AMD EPYC).", "pydefect, finite-size charge corrections, 50 runs: 2 to 3 s each on 4 vCPUs, summing to 1.7 min.", "Its runs, timed or not, include those on the perfect crystal, and the semilocal search for the defect's structures."]}}